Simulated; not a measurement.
{"formula": "CaGeSe2", "space_group": "Pmc2_1", "property": "relaxed structure and formation energy", "method": {"name": "r²SCAN", "program": "dft", "known_error": "On compounds other than oxides and halides in our tests, it missed measured formation enthalpies by 0.06 eV per atom and volumes by 1.6% on average. Its competing phases and elements may have used any of our builds. Put on one zero, their energies agreed within 0.13 meV per atom in nine of ten, but about one magnetic run in fifty ended in another state."}, "notes": ["DFT took every step of the relaxation. No distortion of lower symmetry was looked for, except any that an order of spins or orbitals brings, so the crystal may be unstable against one.", "The hull is built from a list of measured and predicted phases of these elements, in the same method. Most of those were relaxed by a learned potential and then loosely by DFT, which in a few left the potential's cell as it was.", "A label such as Se1 counts that element's sites, in the structure's order.", "The formation energy is relative to fcc Ca, diamond Ge and trigonal Se."], "values": {"formation_energy_eV_per_atom": -1.217, "energy_above_hull_meV_per_atom": 64, "cohesive_energy_eV_per_atom": 3.97, "band_gap_eV": 0.8, "gap_is_direct": true, "least_direct_gap_eV": 0.8, "density_g_per_cm3": 4.69, "volume_Å3_per_atom": 23.95, "magnetic_order": "none", "dimensions_of_bonding": 3, "is_polar": true, "nearest_neighbours_Å": {"Ge–Se": 2.45, "Ca–Se": 2.97}, "neighbours": {"Ca": "7 Se at 2.97 to 3.41 Å and 2 Ge at 3.40 Å", "Ge": "5 Se (1 at 2.45, 2 at 2.62 and 2 at 3.24 Å) [GeSe₃ trigonal pyramid; 1 more Se at 3.51 Å]", "Se1": "4 Ge (2 at 2.62 and 2 at 3.24 Å, the nearest two 104° apart) and 3 Ca (1 at 3.12, 1 at 3.13 and 1 at 3.41 Å)", "Se2": "1 Ge at 2.45 Å and 4 Ca at 2.97 Å"}, "lowest_mixture_of_other_formulas": [{"formula": "CaSe", "space_group": "Fm-3m", "share_of_atoms": 0.5, "formation_energy_eV_per_atom": -2.324, "structure_is_from": "the Materials Project"}, {"formula": "GeSe2", "space_group": "P2_1/c", "share_of_atoms": 0.375, "formation_energy_eV_per_atom": -0.317, "structure_is_from": "the Materials Project"}, {"formula": "Ge", "share_of_atoms": 0.125}], "energy_above_that_mixture_meV_per_atom": 64, "lower_form_from_a_second_start": {"space_group": "Pmc2_1", "cell": {"a": 4.069, "b": 4.228, "c": 11.874}, "sites": [["Ca", "2a", 0, 0.0083, 0], ["Ge", "2b", 0.5, 0.5463, 0.2297], ["Se", "2a", 0, 0.0538, 0.7477], ["Se", "2b", 0.5, 0.4868, 0.5134]]}}, "structure": {"cell": {"a": 4.114, "b": 4.12, "c": 11.305}, "sites": [["Ca", "2a", 0, 0.2045, 0], ["Ge", "2b", 0.5, 0.3682, 0.2322], ["Se", "2a", 0, 0.2401, 0.7232], ["Se", "2b", 0.5, 0.2963, 0.4469]], "relaxed_in": "r²SCAN", "before_relaxation": {"source": "a calculated one from the Open Quantum Materials Database", "space_group": "Pmc2_1", "cell": {"a": 4.165, "b": 4.112, "c": 11.444}, "sites": [["Ca", "2a", 0, 0.1845, 0], ["Ge", "2b", 0.5, 0.3724, 0.2393], ["Se", "2a", 0, 0.2253, 0.7286], ["Se", "2b", 0.5, 0.3163, 0.4566]]}}, "notes_on_the_results": {"notes": ["Through its 7 Se, Ca shares faces with 2 Ca, edges with 2 Ca and 6 Ge, and corners with 8 Ca and 4 Ge. Through its 5 Se, Ge shares edges with 6 Ca and 4 Ge, and corners with 4 Ca and 4 Ge (Ge–Se–Ge 167°).", "Started from a learned potential's guess instead, DFT relaxes the crystal into another form, with space group Pmc2_1 and 25.54 Å³ per atom, which is 24 meV per atom lower.", "Neighbours in that form: Ca has 6 Se (2 at 2.92, 3 at 2.95 and 1 at 3.00 Å) [CaSe₆ octahedron, angles 83 to 96°]. Ge has 5 Se (1 at 2.57, 2 at 2.65 and 2 at 3.26 Å) [GeSe₃ trigonal pyramid; 1 more Se at 3.38 Å]. Se1 has 4 Ge (2 at 2.65 and 2 at 3.26 Å) and 2 Ca at 2.95 and 3.00 Å. Se2 has 1 Ge at 2.57 Å and 4 Ca (2 at 2.92 and 2 at 2.95 Å). The shortest Ca–Ge distance is 3.92 Å.", "The other values and the later notes are of the crystal, and not of that form.", "Another structure of this formula, one from Alexandria in space group Pm, lies 25 meV per atom below the crystal. That structure has a formation energy of −1.242 eV per atom and 25.5 Å³ per atom, and is listed with 4 atoms in its primitive cell. On its own mesh of k-points, that structure's gap is 1.2 eV in r²SCAN.", "No moments survive from a start with parallel spins.", "The band gap is direct, at a point near k = (0.04, 0.5, 0). Here k is in the reciprocal axes of the conventional cell.", "At its size, the gap in r²SCAN is typically 20 to 40% too narrow, by our tests, and can be under half the real one."]}, "run_times": {"relaxation_and_ground_state": ["The learned potential PET-MAD, first guess at the structure, which DFT may not use (8 atoms): 9 s on 4 vCPUs (AMD EPYC).", "r²SCAN single point, 4 runs (8 atoms): from 23 s (196 k-points) to 29 s (50 k-points, spin-polarised) on 4 vCPUs (Intel Xeon), summing to 1.8 min.", "r²SCAN relaxation, 4 runs (8 atoms): from 24 s (50 k-points, 4 steps) to 37 s (50 k-points, 5 steps) on 4 vCPUs (Intel Xeon), summing to 2.0 min.", "r²SCAN single point with band energies, 5 runs (8 atoms, 50 k-points): from 12 s (bands at 4 k-points) to 40 s (bands at 86 k-points) on 4 vCPUs (Intel Xeon), summing to 94 s.", "Together these used 22 vCPU-minutes."]}}